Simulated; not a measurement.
{"formula": "UOI", "space_group": "C2/m", "property": "band gap", "method": {"name": "HSE06, without phonons or spin–orbit coupling", "program": "dft", "known_error": "We have no test on such magnets, and in our tests on four magnetic dioxides of actinides HSE06 missed the measured gap by 0.3 eV on average."}, "notes": ["Whether the gap is direct is judged in the zone of the magnetic cell, which is twice as large as the crystal's primitive cell and folds its bands.", "Spin–orbit coupling, which is left out, splits a partly filled f shell, and may change this gap markedly.", "The remaining notes are on the crystal's structure and ground state.", "A partly filled 5f shell has several states in r²SCAN, and a calculation can end in one that is up to 0.1 eV per atom above the lowest, with another gap and another ranking of the magnetic orders.", "The ground state's moments on uranium are the spins alone, without the orbital moments that spin–orbit coupling brings. The real moments on uranium, and their order, may be quite different, or they may vanish.", "r²SCAN puts the filled 5f levels of uranium too high and the empty ones too low, so the real gap may be much wider than r²SCAN's, as it was by 1.5 to 2 eV in our tests of three dioxides.", "r²SCAN+rVV10 can choose the wrong magnetic order, or give one to a crystal that really has none."], "caution": "The crystal's structure or ground state is in some doubt; see the notes after the results.", "values": {"band_gap_eV": 2.03, "gap_type": "direct", "least_direct_gap_eV": 2.03, "band_gap_with_spin_orbit_eV": null}, "structure": {"cell": {"a": 20.495, "b": 4.112, "c": 7.956, "beta": 95.11}, "sites": [["U", "4i", 0.1914, 0, 0.114], ["U", "4i", 0.1909, 0, 0.6116], ["O", "4i", 0.251, 0, 0.8774], ["O", "4i", 0.2556, 0, 0.3727], ["I", "4i", 0.0711, 0, 0.8335], ["I", "4i", 0.3989, 0, 0.6613]], "relaxed_in": "r²SCAN+rVV10", "starting_structure": "a calculated one from the Open Quantum Materials Database"}, "ground_state": {"method": "r²SCAN+rVV10", "program": "dft", "energy_above_hull_meV_per_atom": 77, "band_gap_eV": 0.85, "band_gap_with_spin_orbit_eV": 0.72, "magnetic_order": "antiferromagnetic"}, "notes_on_the_results": {"notes": ["HSE06 with spin–orbit coupling isn't set up here for magnets. The change that the coupling makes in r²SCAN+rVV10 would leave a gap of 1.90 eV, but what it does to this partly filled shell there needn't hold in HSE06.", "The remaining notes are on the crystal's structure and ground state.", "The crystal lies 77 meV per atom above another structure of this formula, one built by analogy with a form of NpOI, in space group P4/nmm.", "The ground state's band edges weren't searched for again with spin–orbit coupling, so its gap with that may be too wide."]}, "run_times": {"this_property": ["HSE06 single point with band energies, 2 runs (24 atoms, 12 k-points, bands at 6 k-points, spin-polarised): 20 to 23 min each on 32 vCPUs.", "PBEsol+U single point, with its SCF unconverged (24 atoms, 5 k-points, spin-polarised): 9.8 min on 4 vCPUs (Intel Xeon).", "PBEsol+U single point, 2 runs (24 atoms, 5 k-points, spin-polarised): 64 s to 14 min each on 4 vCPUs (Intel Xeon).", "PBEsol+U search for the lowest filling of the orbitals (24 atoms, 5 k-points, spin-polarised, light settings): 19 min on 4 vCPUs (Intel Xeon).", "Together these used 26 vCPU-hours."]}}